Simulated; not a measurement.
{"material": "amorphous Al₀.₆Ta₀.₄O₁.₁₆N₀.₅ on Si", "family": "amorphous insulators on silicon, germanium and other cubic channels", "design": {"channel": "Si", "host": "Al", "guest": "Ta", "share": 0.4, "nitrogen": 0.3}, "what": "one periodic stack of amorphous Al₀.₆Ta₀.₄O₁.₁₆N₀.₅ and Si(001), with two interfaces", "formula": "Al29Ta19N28O65Si88", "method": "A stack is periodic, with two abrupt interfaces on Si(001), and has no native oxide, interlayer, hydrogen or fixed charge. The insulator has just enough extra anions to take the electrons of the faces' cut bonds. The insulator was melted and quenched between the faces by the learned potential PET-MAD, with every mass set to 25 u, under restraints that keep the channel whole, its back bonds free of anions, the anions apart and the film unpolarised. Then r²SCAN relaxed it for up to about eight steps at one k-point, with the channel's inner planes held, and lined up the two sides by the potentials at their atoms. The insulator's edges are medians over 6 cells of the glass alone, which PET-MAD quenched and r²SCAN relaxed. They are from PBE0 with 1/ε∞ of exact exchange, in one snapshot of PET-MAD's zero-point and 300 K vibrations. The channel's edges are HSE06's at r²SCAN's lattice, with the valence edge raised as spin–orbit coupling raises r²SCAN's. The code is our DFT code, but for the channel's lattice and spin–orbit shift and the glass's ε∞, which are VASP's.", "check_against_measurements": {"summary": "This method failed its check, against internal photoemission from one group on 12 channels and photoemission from seven groups on silicon. Between channels, a change in the insulator's conduction edge over the channel's valence edge was 0.68 eV off (root mean square), where 0.5 was allowed and predicting no change gives 0.70. A change of insulator was 0.69 eV off for electrons, against 0.64, and 0.87 for holes, against 0.92. Without silica, both were about twice as far off as predicting no change. Against internal photoemission, the conduction edges of insulators other than silica lay 0.5 eV too low on silicon, on average, and 0.5 eV too high on germanium. Barriers for holes were 0.7 eV too high on average, and Al₂O₃'s and HfO₂'s on silicon 0.9 to 2.3 eV too high. Nine of the alloy channels weren't compared, SiGe among them. The channel's gap, which the barrier for electrons subtracts, is unchecked, as are the density, the permittivity and the bonds.", "properties": {}}, "caveats": ["The potential feels no long-range field, and it sets where the ions near the interface end up, and so the interface's dipole. Melting eight pairs again in r²SCAN moved their mean barriers by up to 0.7 eV, and the standard errors leave that out.", "A stack has a gap if r²SCAN gives it over 0.3 eV at its one k-point. The others are averaged in, and the mean is unsound if they are the majority.", "By our own rule, a cell is partly crystallised if its cations' strongest Bragg peak is over half a perfect crystal's. Glassy ones have 0.15 to 0.4 of it, and some lie between.", "The hybrid's gaps of these glasses can miss those of real films by about 2 eV either way. Silica's is 9.9 eV against a measured 8.9 (Afanas'ev and Stesmans, 2000)."], "why_null": "On silicon, melts by this potential put the conduction edges of Al₂O₃, AlN and ZrO₂ 0.9 to 1.7 eV below those from internal photoemission, so such melts' barriers are left null where the cations are mostly Al or mostly Zr.", "against_photoemission": "This very pair wasn't compared. In the check's Al₂O₃ on Si, the insulator's conduction edge over the channel's valence edge is 1.37 eV below the median of 4 series of measurements (whose values span 0.6 eV), and the barrier for holes is 1.87 eV above the median of 6 series of measurements (whose values span 1.0 eV). Nitrogen moves the valence edge, and this design may miss by another amount.", "this_stack": {"electron_barrier_ev": null, "hole_barrier_ev": null, "r2scan_gap_at_one_k_point_ev": 0.044}, "mean_of_all_stacks": {"electron_barrier_ev": null, "hole_barrier_ev": null, "percent_with_a_gap": 60.0}, "partly_crystallised": false, "strongest_bragg_peak_of_the_cations": 0.173, "mean_atom_of_the_channel_faces": {"bonds_to_insulator_anions": 2.0, "bonds_to_insulator_cations": 0.125, "bonds_along_the_face": 0.0, "share_with_under_four_bonds": 0.0}, "largest_force_left_ev_angstrom": 0.138, "quench_ps": 13.8, "structure_from_learned_potential": {"lattice_angstrom": [[10.88, 0.0, 0.0], [0.0, 10.88, 0.0], [0.0, 0.0, 31.233]], "sites_fractional": [["Si", 0.9809, 0.0097, 0.4426], ["Si", 0.2829, 0.2926, 0.4442], ["Si", 0.965, 0.4773, 0.4399], ["Si", 0.2548, 0.7686, 0.4383], ["Si", 0.4669, 0.9689, 0.4381], ["Si", 0.7635, 0.2643, 0.4335], ["Si", 0.4897, 0.4923, 0.4317], ["Si", 0.6939, 0.6898, 0.4399], ["Si", 0.1246, 0.3791, 0.3975], ["Si", 0.37, 0.1293, 0.3977], ["Si", 0.1156, 0.8849, 0.3967], ["Si", 0.3632, 0.6259, 0.3923], ["Si", 0.6201, 0.3703, 0.3897], ["Si", 0.874, 0.1256, 0.3911], ["Si", 0.6154, 0.8617, 0.3965], ["Si", 0.8599, 0.6167, 0.3946], ["Si", 0.004, 0.2517, 0.35], ["Si", 0.2463, 0.0027, 0.3512], ["Si", 0.994, 0.75, 0.3524], ["Si", 0.2434, 0.4984, 0.3492], ["Si", 0.4952, 0.2427, 0.349], ["Si", 0.7451, 0.993, 0.3511], ["Si", 0.4953, 0.7458, 0.3488], ["Si", 0.7463, 0.4959, 0.3474], ["Si", 0.125, 0.125, 0.3048], ["Si", 0.375, 0.375, 0.3048], ["Si", 0.125, 0.625, 0.3048], ["Si", 0.375, 0.875, 0.3048], ["Si", 0.625, 0.125, 0.3048], ["Si", 0.875, 0.375, 0.3048], ["Si", 0.625, 0.625, 0.3048], ["Si", 0.875, 0.875, 0.3048], ["Si", 0.0, 0.0, 0.2613], ["Si", 0.25, 0.25, 0.2613], ["Si", 0.0, 0.5, 0.2613], ["Si", 0.25, 0.75, 0.2613], ["Si", 0.5, 0.0, 0.2613], ["Si", 0.75, 0.25, 0.2613], ["Si", 0.5, 0.5, 0.2613], ["Si", 0.75, 0.75, 0.2613], ["Si", 0.125, 0.375, 0.2177], ["Si", 0.375, 0.125, 0.2177], ["Si", 0.125, 0.875, 0.2177], ["Si", 0.375, 0.625, 0.2177], ["Si", 0.625, 0.375, 0.2177], ["Si", 0.875, 0.125, 0.2177], ["Si", 0.625, 0.875, 0.2177], ["Si", 0.875, 0.625, 0.2177], ["Si", 0.0, 0.25, 0.1742], ["Si", 0.25, 0.0, 0.1742], ["Si", 0.0, 0.75, 0.1742], ["Si", 0.25, 0.5, 0.1742], ["Si", 0.5, 0.25, 0.1742], ["Si", 0.75, 0.0, 0.1742], ["Si", 0.5, 0.75, 0.1742], ["Si", 0.75, 0.5, 0.1742], ["Si", 0.125, 0.125, 0.1306], ["Si", 0.375, 0.375, 0.1306], ["Si", 0.125, 0.625, 0.1306], ["Si", 0.375, 0.875, 0.1306], ["Si", 0.625, 0.125, 0.1306], ["Si", 0.875, 0.375, 0.1306], ["Si", 0.625, 0.625, 0.1306], ["Si", 0.875, 0.875, 0.1306], ["Si", 0.0009, 0.0012, 0.087], ["Si", 0.2539, 0.2495, 0.0862], ["Si", 0.9972, 0.5054, 0.0897], ["Si", 0.2486, 0.7514, 0.0877], ["Si", 0.5018, 0.0022, 0.0865], ["Si", 0.7513, 0.2522, 0.0894], ["Si", 0.5009, 0.5009, 0.0861], ["Si", 0.7481, 0.7527, 0.0859], ["Si", 0.1262, 0.3862, 0.0487], ["Si", 0.3899, 0.136, 0.0414], ["Si", 0.1224, 0.8736, 0.0439], ["Si", 0.381, 0.6357, 0.0439], ["Si", 0.6349, 0.3775, 0.0453], ["Si", 0.8858, 0.1413, 0.0465], ["Si", 0.6254, 0.8783, 0.0413], ["Si", 0.8833, 0.6334, 0.045], ["Si", 0.9911, 0.2896, 0.0017], ["Si", 0.2725, 0.9851, 0.0074], ["Si", 0.0155, 0.7356, 0.9953], ["Si", 0.2278, 0.532, 0.0073], ["Si", 0.5447, 0.2435, 0.9951], ["Si", 0.7433, 0.0323, 0.0075], ["Si", 0.4734, 0.7797, 0.9966], ["Si", 0.7763, 0.4909, 0.0052], ["Ta", 0.4277, 0.27, 0.7341], ["Ta", 0.9171, 0.7264, 0.7914], ["O", 0.956, 0.1491, 0.7266], ["O", 0.5283, 0.411, 0.715], ["Al", 0.5399, 0.0013, 0.765], ["Ta", 0.6507, 0.0687, 0.518], ["O", 0.976, 0.7693, 0.5307], ["O", 0.3005, 0.5203, 0.7266], ["O", 0.1613, 0.3992, 0.6143], ["Al", 0.67, 0.176, 0.6046], ["O", 0.3341, 0.1205, 0.8102], ["O", 0.3969, 0.3899, 0.4551], ["O", 0.9282, 0.9109, 0.7966], ["O", 0.1207, 0.9564, 0.7348], ["O", 0.1067, 0.1671, 0.5711], ["N", 0.6064, 0.6414, 0.5685], ["Ta", 0.2306, 0.3611, 0.9204], ["Al", 0.5934, 0.4616, 0.5905], ["Ta", 0.0462, 0.4553, 0.7772], ["O", 0.2621, 0.4885, 0.5254], ["O", 0.7231, 0.053, 0.6348], ["N", 0.8152, 0.6772, 0.8353], ["O", 0.1453, 0.3514, 0.8097], ["Al", 0.8832, 0.701, 0.891], ["Al", 0.6578, 0.6055, 0.8357], ["O", 0.7495, 0.934, 0.5349], ["Al", 0.0489, 0.94, 0.8385], ["Ta", 0.2185, 0.7016, 0.8292], ["O", 0.396, 0.924, 0.7605], ["O", 0.7762, 0.1938, 0.5629], ["O", 0.6375, 0.1255, 0.99], ["O", 0.545, 0.1555, 0.7469], ["O", 0.6681, 0.2642, 0.8526], ["Ta", 0.2049, 0.4502, 0.6804], ["Ta", 0.8099, 0.3185, 0.5197], ["O", 0.6938, 0.5794, 0.9755], ["O", 0.0865, 0.0784, 0.8087], ["O", 0.499, 0.9014, 0.5846], ["N", 0.2143, 0.196, 0.8859], ["O", 0.3004, 0.133, 0.7261], ["N", 0.3727, 0.3706, 0.876], ["Ta", 0.2922, 0.2766, 0.8302], ["Al", 0.6605, 0.4004, 0.6746], ["Ta", 0.8177, 0.9111, 0.6342], ["Al", 0.6394, 0.6448, 0.9298], ["O", 0.8392, 0.6425, 0.7481], ["O", 0.3836, 0.8243, 0.6666], ["O", 0.4608, 0.9259, 0.8926], ["O", 0.3606, 0.8686, 0.4505], ["Al", 0.0352, 0.2981, 0.5965], ["O", 0.0223, 0.0925, 0.4841], ["N", 0.2031, 0.8663, 0.8164], ["Al", 0.4322, 0.2982, 0.6275], ["Ta", 0.5512, 0.3641, 0.8905], ["O", 0.6289, 0.5232, 0.7868], ["O", 0.3496, 0.6852, 0.5889], ["Ta", 0.2477, 0.9991, 0.7727], ["O", 0.7547, 0.708, 0.4905], ["O", 0.3818, 0.1391, 0.6261], ["O", 0.8331, 0.9873, 0.9699], ["O", 0.8722, 0.5548, 0.911], ["Ta", 0.4495, 0.5356, 0.7589], ["O", 0.1391, 0.8218, 0.6189], ["O", 0.255, 0.7204, 0.8926], ["O", 0.2011, 0.7207, 0.4832], ["N", 0.8836, 0.4228, 0.7958], ["N", 0.9728, 0.7829, 0.9431], ["Al", 0.9241, 0.3034, 0.6965], ["Al", 0.7152, 0.6646, 0.6149], ["O", 0.986, 0.0077, 0.8907], ["O", 0.8675, 0.7185, 0.6127], ["O", 0.548, 0.1296, 0.5667], ["O", 0.1896, 0.0746, 0.9762], ["Al", 0.853, 0.928, 0.9206], ["N", 0.8619, 0.3694, 0.459], ["O", 0.6699, 0.5272, 0.639], ["Al", 0.7708, 0.489, 0.755], ["N", 0.5388, 0.3078, 0.9454], ["O", 0.0235, 0.7796, 0.8631], ["N", 0.9516, 0.94, 0.595], ["O", 0.2881, 0.4427, 0.9703], ["O", 0.5069, 0.7277, 0.9473], ["O", 0.3557, 0.6272, 0.8032], ["O", 0.1057, 0.626, 0.5695], ["Al", 0.4169, 0.0341, 0.5817], ["N", 0.3583, 0.8777, 0.9802], ["O", 0.1287, 0.6319, 0.9859], ["Ta", 0.5438, 0.8052, 0.6899], ["Al", 0.8254, 0.3059, 0.8313], ["Ta", 0.9574, 0.4097, 0.9201], ["Al", 0.0078, 0.7604, 0.5873], ["Al", 0.8471, 0.8368, 0.5064], ["O", 0.1997, 0.9307, 0.9129], ["O", 0.8957, 0.2994, 0.8807], ["N", 0.8859, 0.3959, 0.9808], ["N", 0.6979, 0.4354, 0.542], ["O", 0.6152, 0.9214, 0.7248], ["N", 0.7829, 0.3808, 0.712], ["N", 0.5863, 0.5845, 0.4623], ["O", 0.9846, 0.3265, 0.5411], ["Ta", 0.117, 0.005, 0.5993], ["Al", 0.3483, 0.8512, 0.9218], ["O", 0.8353, 0.1533, 0.8101], ["N", 0.0637, 0.4087, 0.7167], ["N", 0.326, 0.3149, 0.6764], ["O", 0.5658, 0.7375, 0.8396], ["N", 0.1331, 0.0755, 0.6551], ["Ta", 0.1169, 0.1032, 0.9221], ["Al", 0.2732, 0.1487, 0.6693], ["O", 0.5222, 0.6628, 0.7248], ["N", 0.5291, 0.0086, 0.4848], ["N", 0.6172, 0.5276, 0.8869], ["N", 0.0669, 0.2648, 0.9517], ["Al", 0.4891, 0.753, 0.5742], ["Al", 0.0896, 0.207, 0.5148], ["Al", 0.9484, 0.079, 0.7783], ["O", 0.9491, 0.2823, 0.6423], ["O", 0.9035, 0.9261, 0.6852], ["Al", 0.6607, 0.5853, 0.5156], ["O", 0.7413, 0.003, 0.8855], ["N", 0.0766, 0.6268, 0.7967], ["O", 0.2234, 0.6033, 0.6524], ["N", 0.6032, 0.9971, 0.8183], ["Al", 0.2735, 0.7503, 0.6351], ["O", 0.8871, 0.9046, 0.459], ["O", 0.0094, 0.5436, 0.4833], ["Al", 0.7086, 0.1041, 0.8416], ["Ta", 0.2556, 0.525, 0.5788], ["Ta", 0.6035, 0.8856, 0.865], ["O", 0.2218, 0.2518, 0.4893], ["Al", 0.1127, 0.7938, 0.9117], ["N", 0.6649, 0.7937, 0.648], ["Al", 0.0835, 0.6546, 0.5114], ["O", 0.2679, 0.9858, 0.5697], ["N", 0.1173, 0.4705, 0.8997], ["N", 0.599, 0.306, 0.6307], ["Al", 0.0263, 0.0254, 0.6956], ["N", 0.7187, 0.199, 0.4817], ["O", 0.4199, 0.4351, 0.5957], ["O", 0.7383, 0.7816, 0.9088], ["N", 0.3983, 0.3623, 0.785]]}, "structure_after_r2scan": {"lattice_angstrom": [[10.88, 0.0, 0.0], [0.0, 10.88, 0.0], [0.0, 0.0, 31.233]], "sites_fractional": [["Si", 0.9819, 0.0065, 0.439], ["Si", 0.2822, 0.2898, 0.441], ["Si", 0.9653, 0.4758, 0.4379], ["Si", 0.258, 0.7676, 0.436], ["Si", 0.4695, 0.9682, 0.4347], ["Si", 0.764, 0.2629, 0.4312], ["Si", 0.4896, 0.4916, 0.4291], ["Si", 0.6958, 0.6882, 0.4377], ["Si", 0.1243, 0.3783, 0.3961], ["Si", 0.3708, 0.1285, 0.396], ["Si", 0.1178, 0.8834, 0.395], ["Si", 0.3639, 0.6258, 0.3906], ["Si", 0.6206, 0.3688, 0.3885], ["Si", 0.8733, 0.1245, 0.3892], ["Si", 0.6186, 0.8605, 0.3951], ["Si", 0.8614, 0.6167, 0.3932], ["Si", 0.004, 0.2513, 0.3492], ["Si", 0.2473, 0.0023, 0.3501], ["Si", 0.9948, 0.7498, 0.3514], ["Si", 0.2435, 0.4978, 0.3483], ["Si", 0.495, 0.2425, 0.348], ["Si", 0.7448, 0.9922, 0.3499], ["Si", 0.4962, 0.7457, 0.348], ["Si", 0.7464, 0.4957, 0.3468], ["Si", 0.125, 0.125, 0.3048], ["Si", 0.375, 0.375, 0.3048], ["Si", 0.125, 0.625, 0.3048], ["Si", 0.375, 0.875, 0.3048], ["Si", 0.625, 0.125, 0.3048], ["Si", 0.875, 0.375, 0.3048], ["Si", 0.625, 0.625, 0.3048], ["Si", 0.875, 0.875, 0.3048], ["Si", 0.0, 0.0, 0.2613], ["Si", 0.25, 0.25, 0.2613], ["Si", 0.0, 0.5, 0.2613], ["Si", 0.25, 0.75, 0.2613], ["Si", 0.5, 0.0, 0.2613], ["Si", 0.75, 0.25, 0.2613], ["Si", 0.5, 0.5, 0.2613], ["Si", 0.75, 0.75, 0.2613], ["Si", 0.125, 0.375, 0.2177], ["Si", 0.375, 0.125, 0.2177], ["Si", 0.125, 0.875, 0.2177], ["Si", 0.375, 0.625, 0.2177], ["Si", 0.625, 0.375, 0.2177], ["Si", 0.875, 0.125, 0.2177], ["Si", 0.625, 0.875, 0.2177], ["Si", 0.875, 0.625, 0.2177], ["Si", 0.0, 0.25, 0.1742], ["Si", 0.25, 0.0, 0.1742], ["Si", 0.0, 0.75, 0.1742], ["Si", 0.25, 0.5, 0.1742], ["Si", 0.5, 0.25, 0.1742], ["Si", 0.75, 0.0, 0.1742], ["Si", 0.5, 0.75, 0.1742], ["Si", 0.75, 0.5, 0.1742], ["Si", 0.125, 0.125, 0.1306], ["Si", 0.375, 0.375, 0.1306], ["Si", 0.125, 0.625, 0.1306], ["Si", 0.375, 0.875, 0.1306], ["Si", 0.625, 0.125, 0.1306], ["Si", 0.875, 0.375, 0.1306], ["Si", 0.625, 0.625, 0.1306], ["Si", 0.875, 0.875, 0.1306], ["Si", 0.0017, 0.9988, 0.0863], ["Si", 0.2559, 0.2494, 0.0859], ["Si", 0.9997, 0.5026, 0.0885], ["Si", 0.2445, 0.754, 0.0863], ["Si", 0.5082, 0.9967, 0.0861], ["Si", 0.7519, 0.2506, 0.0889], ["Si", 0.5017, 0.4968, 0.0858], ["Si", 0.7515, 0.7493, 0.0851], ["Si", 0.1267, 0.3824, 0.0459], ["Si", 0.3945, 0.1323, 0.0428], ["Si", 0.1207, 0.8786, 0.0384], ["Si", 0.3737, 0.6279, 0.0449], ["Si", 0.6335, 0.371, 0.0432], ["Si", 0.8841, 0.1353, 0.0458], ["Si", 0.631, 0.871, 0.0384], ["Si", 0.8812, 0.6253, 0.0421], ["Si", 0.9938, 0.277, 0.0006], ["Si", 0.286, 0.9847, 0.0053], ["Si", 0.0101, 0.7316, 0.9921], ["Si", 0.2236, 0.532, 0.0033], ["Si", 0.5439, 0.232, 0.9941], ["Si", 0.7475, 0.028, 0.0035], ["Si", 0.4704, 0.7649, 0.9988], ["Si", 0.7782, 0.4774, 0.0022], ["Ta", 0.4349, 0.2566, 0.7322], ["Ta", 0.9266, 0.7154, 0.7973], ["O", 0.9621, 0.1391, 0.7244], ["O", 0.5309, 0.4003, 0.7117], ["Al", 0.5511, 0.9888, 0.7634], ["Ta", 0.6536, 0.0657, 0.5156], ["O", 0.9828, 0.7687, 0.5271], ["O", 0.3044, 0.5128, 0.7234], ["O", 0.1623, 0.3902, 0.6112], ["Al", 0.6724, 0.171, 0.6018], ["O", 0.346, 0.1069, 0.804], ["O", 0.3951, 0.3887, 0.451], ["O", 0.9405, 0.8994, 0.7938], ["O", 0.1337, 0.9443, 0.7289], ["O", 0.1061, 0.1602, 0.5675], ["N", 0.6064, 0.6355, 0.5662], ["Ta", 0.2422, 0.345, 0.9192], ["Al", 0.5961, 0.4566, 0.5877], ["Ta", 0.0463, 0.4436, 0.7756], ["O", 0.2555, 0.4829, 0.5229], ["O", 0.726, 0.0455, 0.6308], ["N", 0.8136, 0.6714, 0.8395], ["O", 0.1483, 0.3369, 0.805], ["Al", 0.8462, 0.6806, 0.8991], ["Al", 0.6583, 0.5896, 0.8347], ["O", 0.7565, 0.9326, 0.5303], ["Al", 0.0686, 0.9303, 0.8347], ["Ta", 0.2255, 0.6907, 0.8275], ["O", 0.4084, 0.9115, 0.7517], ["O", 0.7792, 0.1909, 0.5604], ["O", 0.6408, 0.1189, 0.9844], ["O", 0.554, 0.1436, 0.7448], ["O", 0.6712, 0.238, 0.852], ["Ta", 0.2086, 0.4433, 0.6791], ["Ta", 0.8122, 0.3157, 0.5177], ["O", 0.6942, 0.556, 0.9696], ["O", 0.099, 0.0672, 0.8029], ["O", 0.5033, 0.8964, 0.5783], ["N", 0.2183, 0.1771, 0.8811], ["O", 0.3081, 0.1237, 0.7214], ["N", 0.3727, 0.3534, 0.8715], ["Ta", 0.2911, 0.2566, 0.8267], ["Al", 0.6633, 0.3952, 0.672], ["Ta", 0.8198, 0.9035, 0.6326], ["Al", 0.6061, 0.6139, 0.9296], ["O", 0.8552, 0.6266, 0.7532], ["O", 0.39, 0.8131, 0.6627], ["O", 0.4572, 0.8908, 0.8907], ["O", 0.364, 0.8678, 0.4474], ["Al", 0.0364, 0.2905, 0.5939], ["O", 0.0218, 0.0899, 0.4805], ["N", 0.2226, 0.8564, 0.8116], ["Al", 0.435, 0.2936, 0.6249], ["Ta", 0.5483, 0.3398, 0.8878], ["O", 0.6361, 0.5087, 0.785], ["O", 0.348, 0.679, 0.5855], ["Ta", 0.2597, 0.9835, 0.7673], ["O", 0.7575, 0.705, 0.4881], ["O", 0.3853, 0.1334, 0.6231], ["O", 0.841, 0.992, 0.9651], ["O", 0.8779, 0.5294, 0.9073], ["Ta", 0.4549, 0.5205, 0.7572], ["O", 0.1425, 0.8162, 0.6158], ["O", 0.2553, 0.6989, 0.8904], ["O", 0.2063, 0.7168, 0.4807], ["N", 0.8859, 0.4013, 0.7943], ["N", 0.9567, 0.7728, 0.9363], ["Al", 0.9274, 0.2959, 0.6941], ["Al", 0.7147, 0.6604, 0.6128], ["O", 0.0034, 0.9995, 0.8859], ["O", 0.866, 0.7167, 0.6085], ["O", 0.5495, 0.1263, 0.564], ["O", 0.2479, 0.0813, 0.9667], ["Al", 0.8797, 0.9326, 0.9173], ["N", 0.8623, 0.3673, 0.456], ["O", 0.6726, 0.5214, 0.636], ["Al", 0.7771, 0.476, 0.7545], ["N", 0.524, 0.2952, 0.9437], ["O", 0.0454, 0.7714, 0.8554], ["N", 0.9543, 0.9343, 0.5929], ["O", 0.289, 0.4437, 0.9667], ["O", 0.4771, 0.6959, 0.9493], ["O", 0.3585, 0.6121, 0.7997], ["O", 0.1052, 0.6209, 0.5671], ["Al", 0.4203, 0.029, 0.5788], ["N", 0.3669, 0.8701, 0.9813], ["O", 0.1271, 0.634, 0.9779], ["Ta", 0.5466, 0.7971, 0.6904], ["Al", 0.8265, 0.2846, 0.8301], ["Ta", 0.9623, 0.3866, 0.9179], ["Al", 0.0093, 0.7575, 0.5842], ["Al", 0.8528, 0.8334, 0.5027], ["O", 0.1961, 0.9017, 0.9178], ["O", 0.9002, 0.2762, 0.8787], ["N", 0.8895, 0.3812, 0.9782], ["N", 0.6995, 0.4327, 0.5389], ["O", 0.6309, 0.9098, 0.7237], ["N", 0.7874, 0.3771, 0.7087], ["N", 0.5885, 0.5826, 0.4591], ["O", 0.9877, 0.3228, 0.5382], ["Ta", 0.1201, 0.9995, 0.5966], ["Al", 0.3494, 0.822, 0.9248], ["O", 0.8388, 0.1333, 0.808], ["N", 0.0655, 0.3996, 0.7145], ["N", 0.329, 0.3091, 0.6733], ["O", 0.5624, 0.719, 0.8321], ["N", 0.1349, 0.0726, 0.6514], ["Ta", 0.1348, 0.0875, 0.9214], ["Al", 0.2763, 0.1442, 0.6659], ["O", 0.5302, 0.65, 0.7222], ["N", 0.5347, 0.0094, 0.4808], ["N", 0.6051, 0.5056, 0.8834], ["N", 0.0701, 0.2413, 0.9505], ["Al", 0.4884, 0.7462, 0.5722], ["Al", 0.0903, 0.2025, 0.5116], ["Al", 0.9549, 0.0664, 0.7761], ["O", 0.9485, 0.2753, 0.6393], ["O", 0.9082, 0.9191, 0.6828], ["Al", 0.6622, 0.5829, 0.5131], ["O", 0.7568, 0.965, 0.8808], ["N", 0.0845, 0.6113, 0.7959], ["O", 0.2232, 0.5941, 0.6488], ["N", 0.6055, 0.9762, 0.8178], ["Al", 0.275, 0.7417, 0.6329], ["O", 0.8902, 0.8977, 0.4542], ["O", 0.0115, 0.5437, 0.4805], ["Al", 0.7166, 0.0772, 0.8406], ["Ta", 0.2546, 0.5175, 0.5768], ["Ta", 0.602, 0.8559, 0.8633], ["O", 0.2229, 0.2458, 0.4859], ["Al", 0.1085, 0.7679, 0.9083], ["N", 0.6656, 0.7874, 0.6468], ["Al", 0.0891, 0.6506, 0.5094], ["O", 0.2709, 0.9812, 0.5664], ["N", 0.1229, 0.4422, 0.8968], ["N", 0.6019, 0.3019, 0.6274], ["Al", 0.0323, 0.017, 0.6928], ["N", 0.7204, 0.1973, 0.4794], ["O", 0.4216, 0.4295, 0.5925], ["O", 0.6958, 0.7436, 0.9092], ["N", 0.404, 0.3493, 0.7829]]}, "definitions": "The barrier for holes is the channel's valence edge less the insulator's, and that for electrons is the insulator's conduction edge less the channel's. By our own rule, the glass's valence edge passes over one filled level for every 20 anions, which in oxides usually puts it 0.2 to 0.7 eV under the highest, and with nitrogen can put it further. Its conduction edge passes over up to as many empty levels that are spread over fewer than ten atoms.", "run_times": ["r²SCAN and HSE06 on the channel's crystal in our DFT code (8 atoms): 26 s on 16 vCPUs (Intel Xeon).", "melt, quench and vibrations of the glass with PET-MAD, 6 runs (114 atoms): 4,423 to 4,719 s each on 4 vCPUs (AMD EPYC).", "r²SCAN relaxation of the glass in our DFT code, 6 runs (114 atoms): 211 to 469 s each on 16 vCPUs (AMD EPYC, Intel Xeon).", "levels of the glass in our DFT code, once with HSE06 and twice with dielectric-dependent PBE0, 6 runs (114 atoms): 229 to 441 s each on 16 vCPUs (AMD EPYC, Intel Xeon).", "melt and quench of the insulator on the channel with PET-MAD, 10 runs (229 atoms): 650 to 1,356 s each on 16 vCPUs (AMD EPYC, Intel Xeon).", "r²SCAN relaxation of the stack in our DFT code, 10 runs (229 atoms): 103 to 203 s each on 16 vCPUs (AMD EPYC, Intel Xeon)."]}